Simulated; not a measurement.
{"formula": "Ca2RuN3", "space_group": "Cmce", "property": "Bader charges", "method": {"name": "r²SCAN, with Bader's analysis of the density", "program": "our DFT code", "known_error": "In our tests on over 100 crystals, our DFT code's and VASP's mean charges of an element differed by 0.01 e in the median, and by about 0.3 e at most, in perchlorates, where our DFT code's match a calculation with all the electrons."}, "notes": ["Sites are numbered by element in the order of the structure's list, and are given only where an element's atoms differ by 0.05 e or more.", "A Bader charge is not an oxidation state: in a salt it's usually smaller, and in an alloy it also counts how the atoms share the space.", "Our own script averages the atoms' charges, and gives any maximum of the density on a bond between two like atoms of a non-metal or metalloid to those atoms.", "Electrons between the atoms, as in an electride, count as an atom's unless the density has a maximum there."], "caution": "The crystal's structure or ground state is in some doubt; see the notes after the results.", "values": {"mean_charges_e": {"Ca": 1.48, "Ru": 1.25, "N": -1.41}, "charges_of_unlike_sites_e": {"N1": -1.23, "N2": -1.52, "N3": -1.48}, "mean_basin_volumes_Å3": {"Ca": 12.7, "Ru": 13.4, "N": 16.1}}, "structure": {"cell": {"a": 5.521, "b": 10.727, "c": 11.76}, "sites": [["Ca", "8f", 0, 0.0456, 0.1441], ["Ca", "8f", 0, 0.1365, 0.5762], ["Ru", "8f", 0, 0.2467, 0.3432], ["N", "8e", 0.25, 0.3006, 0.25], ["N", "8f", 0, 0.0723, 0.362], ["N", "8f", 0, 0.1544, 0.9726]], "relaxed_in": "r²SCAN", "starting_structure": "a calculated one from the Materials Project"}, "ground_state": {"method": "r²SCAN", "program": "our DFT code", "energy_above_hull_meV_per_atom": 109, "magnetic_order": "antiferromagnetic", "kind_of_order_is_decided_in_this_method": false}, "notes_on_the_results": {"notes": ["The remaining notes are on the crystal's structure and ground state.", "The magnetic order is undecided, since the lowest states are too close to rank with confidence. DFT often gives a metal weak moments that the real one lacks, so this one's may not be real."]}, "run_times": {"this_property": ["Our DFT code, r²SCAN single point with Bader charges (48 atoms, 144 k-points, spin-polarised): 4.1 min on 16 vCPUs (Intel Xeon)."]}}